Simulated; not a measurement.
{"formula": "NbIr", "space_group": "P4/mmm", "property": "the elastic constants, and the bulk, shear and Young's moduli, in a hybrid", "method": {"name": "small strains in a hybrid, starting from the crystal as relaxed in PBE0", "program": "dft", "run_in": "PBE0", "as_run": ["The DFT code strained the relaxed crystal in PBE0. Its stresses are corrected for a coarse k-mesh by runs of r²SCAN. r²SCAN has next to no gap there, so that correction is rough. With unscreened exchange a metal's shear constants may be further off."], "in_general": "The crystal is strained slightly along each independent direction, in the hybrid that relaxed it and its own magnetic order. Each cell's atoms are relaxed on a coarse k-mesh, and r²SCAN's change of stress on a fine one corrects for that, except in a magnetic or correlated insulator, or where a strain nearly closes r²SCAN's gap. The moduli are Hill's means at 0 K. The DFT code relaxes the crystal and each strained cell's atoms, and gives the stresses. Our own scripts combine them and fit the constants.", "caveats": ["Those differ slightly, which adds to the error of any difference between the runs, and can by itself fail a check."]}, "caution": "Some of these results are doubtful; see the notes after them.", "values": {"bulk_modulus_in_GPa": 291, "shear_modulus_in_GPa": 111, "Young's_modulus_in_GPa": 295}, "structure": {"cell": {"a": 2.847, "c": 3.86}, "sites": [["Nb", "1a", 0, 0, 0], ["Ir", "1d", 0.5, 0.5, 0.5]], "relaxed_in": "PBE0", "starting_structure": "a measured one from the Crystallography Open Database"}, "notes_on_the_results": {"notes": ["The DFT code strained the relaxed crystal in PBE0. Its stresses are corrected for a coarse k-mesh by runs of r²SCAN. r²SCAN has next to no gap there, so that correction is rough. With unscreened exchange a metal's shear constants may be further off.", "Elastic constants in GPa (atoms relaxed under strains of about 2%, x along a and y in the plane of a and b): C₁₁ = 481, C₁₂ = 178, C₁₃ = 197, C₃₃ = 519, C₄₄ = 134, C₆₆ = 44.5.", "A polycrystal, by Hill's mean: bulk modulus 291 GPa, shear modulus 111 GPa, Young's modulus 295 GPa, Poisson's ratio 0.33.", "With 1,944 k-points on the coarse mesh in place of 1,372, the bulk and shear moduli are 292 and 118 GPa, and single strains' stiffnesses move by up to 21%.", "Held at the hybrid's lattice and not its own, and with its atoms relaxed, r²SCAN gives a bulk modulus of 292 GPa and a shear modulus of 114 GPa."], "on_the_method": {"caveats": ["With 1,944 k-points on the coarse mesh in place of 1,372, the bulk and shear moduli are 292 and 118 GPa, and single strains' stiffnesses move by up to 21%."]}}, "run_times": {"this_calculation": ["r²SCAN relaxation in a fixed cell for the elastic constants, 5 runs (2 atoms, 17,661 k-points, 1 step): 6 to 27 s each on 16 vCPUs (AMD EPYC), summing to 73 s.", "PBE0 relaxation in a fixed cell for the elastic constants, 4 runs (2 atoms, 1,372 k-points, 1 step): 30 to 74 s each on 16 vCPUs, summing to 3.7 min.", "r²SCAN single point for the elastic constants, 8 runs (2 atoms): from 8 s (1,372 k-points) to 13 s (1,944 k-points) on 4 vCPUs, summing to 81 s.", "r²SCAN single point for the elastic constants, 2 runs (2 atoms, 17,661 k-points): 9 to 10 s each on 16 vCPUs (AMD EPYC).", "r²SCAN single point for the elastic constants, 2 runs (2 atoms, 17,661 k-points): 30 to 50 s each on 4 vCPUs.", "PBE0 single point for the elastic constants, 4 runs (2 atoms, 1,944 k-points): 76 s to 3.9 min each on 16 vCPUs, summing to 9.7 min.", "Together these used 4.2 vCPU-hours."]}}